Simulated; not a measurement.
{"formula": "Sc4IrCu3", "space_group": "P4/mmm", "property": "plasma frequency and Fermi velocity", "method": {"name": "r²SCAN", "program": "The DFT code and BoltzTraP2 26.3.1", "known_error": "In our tests on 28 metals, its plasma frequencies missed the measured ones by 13% in the median and were mostly too high, most of all in the magnets Fe and FeSn, at 1.7 and 2.6 times the measured."}, "notes": ["BoltzTraP2 interpolated the bands from 144 irreducible k-points. The sums over the Fermi surface are at 300 K, without spin–orbit coupling. The plasma frequency is Drude's, unscreened. All electrons are taken to have one mean free path λ, which isn't calculated. Correlations that make electrons heavier are left out."], "structure": {"cell": {"a": 4.557, "c": 6.493}, "sites": [["Sc", "4i", 0, 0.5, 0.2468], ["Ir", "1a", 0, 0, 0], ["Cu", "1b", 0, 0, 0.5], ["Cu", "1c", 0.5, 0.5, 0], ["Cu", "1d", 0.5, 0.5, 0.5]], "relaxed_in": "r²SCAN", "starting_structure": "a calculated one from the Alexandria database"}, "values": {"plasma_frequency_eV": 4.66, "rms_fermi_velocity_1e5_m_per_s": 4.75, "resistivity_times_mean_free_path_1e-16_ohm_m2": 11.2, "lowest_plasma_frequency_eV": 4.5, "highest_plasma_frequency_eV": 4.74, "resistivity_times_mean_free_path_along_best_axis_1e-16_ohm_m2": 10.8, "resistivity_times_mean_free_path_along_worst_axis_1e-16_ohm_m2": 11.9}, "ground_state": {"method": "r²SCAN", "program": "dft", "energy_above_hull_meV_per_atom": 10, "magnetic_order": "none"}, "notes_on_the_results": {"notes": ["The plasma frequency is 4.74 eV in the ab plane and 4.50 along c, with a root mean square of 4.66. On their own k-mesh, these sums have 0.62 states per eV and atom at the Fermi level.", "The resistivity times λ is 10.8 × 10⁻¹⁶ Ω m² in the ab plane and 11.9 along c, with a harmonic mean of 11.2.", "The remaining notes are on the crystal's structure and ground state.", "The crystal lies 10 meV per atom above another structure of this formula, one built by analogy with a form of Sc₄Cu₃Ga, in space group R-3m."]}, "run_times": {"this_property": ["r²SCAN single point with band energies, 2 runs (8 atoms, 360 k-points): 8 s (bands at 60 k-points) and 11 s (bands at 144 k-points) on 4 vCPUs (AMD EPYC).", "r²SCAN single point with band energies (8 atoms, 360 k-points, bands at 320 k-points): 11 s on 16 vCPUs (AMD EPYC).", "BoltzTraP2, band interpolation and Boltzmann transport, 2 runs (8 atoms, 6 bands): 5 s (144 irreducible k-points) and 6 s (60 irreducible k-points) on 4 vCPUs (AMD EPYC).", "Together these used 4.9 vCPU-minutes."]}}